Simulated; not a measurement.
{"formula": "SiOCl2", "space_group": "P-1", "property": "electric field gradients and quadrupole couplings", "method": {"name": "r²SCAN+rVV10", "program": "dft", "known_error": "In our tests on 74 crystals, 83 quadrupole couplings of various elements lay typically 10% from the measured ones, and within 25% four times in five, though small ones can be far off."}, "notes": ["The gradients are for atoms at rest. Vzz is the tensor's principal value of largest size. A coupling is the size of eQVzz/h, for the isotope's tabulated quadrupole moment Q (Stone, IAEA, INDC(NDS)-0833, 2021). A site's number counts its element's sites in the structure's order.", "The remaining notes are on the crystal's structure and ground state.", "In a crystal of molecules, the gap in r²SCAN+rVV10 was typically 35 to 45% narrower than by G₀W₀ in our tests."], "values": {"sites": {"Si1": {"Vzz_1e21_V_per_m2": 1.02, "asymmetry": 0.68}, "Si2": {"Vzz_1e21_V_per_m2": 1.31, "asymmetry": 0.51}, "O1": {"Vzz_1e21_V_per_m2": 10.3, "asymmetry": 0.04, "isotope": "17O", "quadrupole_coupling_size_MHz": 6.41, "highest_NQR_line_MHz": 1.92}, "O2": {"Vzz_1e21_V_per_m2": 9.64, "asymmetry": 0.11, "isotope": "17O", "quadrupole_coupling_size_MHz": 5.96, "highest_NQR_line_MHz": 1.79}, "Cl1": {"Vzz_1e21_V_per_m2": 19.9, "asymmetry": 0.04, "Vzz_axis": "towards a neighbouring Si", "isotope": "35Cl", "quadrupole_coupling_size_MHz": 39.3, "highest_NQR_line_MHz": 19.7}, "Cl2": {"Vzz_1e21_V_per_m2": 19.8, "asymmetry": 0.03, "Vzz_axis": "towards a neighbouring Si", "isotope": "35Cl", "quadrupole_coupling_size_MHz": 39.2, "highest_NQR_line_MHz": 19.6}, "Cl3": {"Vzz_1e21_V_per_m2": 20.2, "asymmetry": 0.02, "Vzz_axis": "towards a neighbouring Si", "isotope": "35Cl", "quadrupole_coupling_size_MHz": 39.8, "highest_NQR_line_MHz": 19.9}, "Cl4": {"Vzz_1e21_V_per_m2": 20.0, "asymmetry": 0.03, "Vzz_axis": "towards a neighbouring Si", "isotope": "35Cl", "quadrupole_coupling_size_MHz": 39.6, "highest_NQR_line_MHz": 19.8}}}, "structure": {"cell": {"a": 5.906, "b": 8.032, "c": 8.078, "alpha": 77.87, "beta": 81.7, "gamma": 72.67}, "sites": [["Si", "2i", 0.0241, 0.3234, 0.2529], ["Si", "2i", 0.1152, 0.6859, 0.1135], ["O", "2i", 0.043, 0.6891, 0.9289], ["O", "2i", 0.1078, 0.5007, 0.2354], ["Cl", "2i", 0.1185, 0.1132, 0.7852], ["Cl", "2i", 0.265, 0.6663, 0.578], ["Cl", "2i", 0.2921, 0.111, 0.3325], ["Cl", "2i", 0.4471, 0.7149, 0.0945]], "relaxed_in": "r²SCAN+rVV10", "starting_structure": "a measured one from the Crystallography Open Database"}, "ground_state": {"method": "r²SCAN+rVV10", "program": "dft", "energy_above_hull_meV_per_atom": 16, "magnetic_order": "none"}, "notes_on_the_results": {"notes": ["By Löwdin's projections, Cl1's p orbital along the axis of Vzz holds 1.56 electrons, and the two across it 1.90 each on average; Cl3's p orbital along the axis of Vzz holds 1.56 electrons, and the two across it 1.90 each on average; Cl4's p orbital along the axis of Vzz holds 1.56 electrons, and the two across it 1.91 each on average. These counts move charge from anions to cations, so they compare only between sites with like neighbours, and to about 0.03 electron. In our tests such counts followed large changes of a gradient, but not always those of about 10%.", "The remaining notes are on the crystal's structure and ground state.", "An estimate puts this formula's other structure higher. It rests on a stored DFT result in the DFT code's r²SCAN+D4, shifted by a fit to the scale of the DFT code's r²SCAN+rVV10. Only the shift depends on a structure that a learned potential relaxed."]}, "run_times": {"this_property": ["r²SCAN+rVV10 single point with electric field gradients (16 atoms, 112 k-points): 12 s on 16 vCPUs (Intel Xeon).", "r²SCAN+rVV10 single point (16 atoms, 112 k-points): 8 s on 16 vCPUs (AMD EPYC).", "Together these used 5.3 vCPU-minutes."]}}